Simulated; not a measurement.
{"material": "amorphous SiO₂/largely crystalline HfO₂ with an oxide layer of 50% Ba and 50% Ca", "family": "dipole layers between amorphous silica and largely crystalline hafnia", "design": {"dopant": "Ca", "codopant": "Ba", "share": 50}, "added_cations_1e14_per_cm2": {"Ba": 3.63, "Ca": 3.63}, "method": "Learned potentials made this structure. NEP89 quenched the two films, and PET-MAD relaxed them, and then, with every mass set to 25 u, melted the middle of the stack at 5000 K, held it at 3200 K for 4.5 ps, cooled it to 1400 K in 9 ps and then to 100 K, and relaxed it. r²SCAN at 500 eV (PAW, Γ point, dipole correction) then relaxed it for up to 12 steps, towards 0.12 eV/Å. Atoms tagged 0 stayed where the potentials put them, and those tagged 2 moved as one body. The undoped stacks' and crystalline oxides' values were calculated beforehand in the DFT code, with the same PAW files. A threshold shift is the vacuum step of a blank, which is the same stack with a layer of HfO₂, less this stack's.", "check_against_measurements": "This method missed its check: for six elements, differences between mean shifts were 0.32 V off, where 0.25 was allowed and predicting no change gives 0.44. That supports a large change's direction, and not its size. The other quantities are unchecked. No measured shift was compared for Ba. No measured shift was compared for Ca.", "limits": "There is no silicon channel, gate metal or fixed charge, and the layer was put at the interface by hand. The potentials have no explicit long-range electrostatics. PET-MAD's energies favour large dipoles more than r²SCAN's do, so it probably exaggerates differences between layers. The slab's free faces can set its gap. The melt's height is fixed by an assumed volume for each oxide, which the added thickness mostly repeats.", "note": "This is one small glass. Its step scatters from glass to glass by 0.6 to 1.2 V, depending on the layer, so only the mean of many is a prediction. A state's shares are as the DFT code divides it among the atoms, and another division would give other shares.", "zero_of_the_shifts": "The blank only adds HfO₂ to HfO₂, which should shift nothing, yet its vacuum step lies 0.26 ± 0.05 V from that of the stack with no layer, for an unknown cause. So the zero of these shifts is unsure by about that much, and those from the blank were mostly more negative than the measured ones.", "threshold_shift_of_all_cells_V": {"mean": -1.093, "standard_error": 0.077, "cells": 128, "mean_from_the_stack_with_no_layer": -0.828}, "r2SCAN": {"vacuum_step_hafnia_less_silica_eV": -0.649, "slab_gap_eV": 3.233, "highest_filled_state_shares": {"O": 0.93, "Si": 0.0, "Hf": 0.0, "Ca": 0.04, "Ba": 0.03}, "lowest_empty_state_shares": {"O": 0.6, "Si": 0.36, "Hf": 0.01, "Ca": 0.02, "Ba": 0.02}, "threshold_shift_V": -1.192, "largest_force_left_eV_per_angstrom": 0.092, "dopants": {"Ba": {"effective_coordination_number": 4.5, "oxygen_bond_angstrom": 2.686, "share_of_its_oxygens_on_Si": 0.41, "share_of_its_oxygens_on_Hf": 0.53}, "Ca": {"effective_coordination_number": 4.8, "oxygen_bond_angstrom": 2.321, "share_of_its_oxygens_on_Si": 0.59, "share_of_its_oxygens_on_Hf": 0.41}}, "Si_O_Si_bridges": 44, "oxygens_on_one_Si": 8, "O_O_bonds": 0}, "structure_from_the_learned_potentials": {"cell_angstrom": [10.5, 10.5, 29.0], "elements": "O Si O Si O O Si Si O Si O Si O O O O Si O O O O Si Si O O O Si O O O O O Si O O O O Si O O O O Si O O Si Si Si O O O Si O O Si O O O O O O Si Si O O O O O Si Si Si Si O Hf O O Hf O O O Hf Hf O O O Hf O Hf O Hf O O Hf O O O O Hf O O O O O Hf Hf O O Hf Hf O O Hf Hf O Hf O O Hf O O O O O O O O Hf O Hf O Hf O O O O O O Hf O O O Hf Hf Hf Ca O O O Ca O Ba Ba O Ca O Ca Ba O O Ba", "tags": "0011100001111100010101111001100101010111011010111111001101100000000000111122222221121211112122221211111121212222222221211112222111221212111121111111111111111111", "positions_angstrom": [[10.264, 2.8, 5.322], [2.263, 7.018, 6.866], [4.738, 4.441, 11.933], [8.791, 0.955, 10.938], [1.704, 8.697, 10.412], [3.798, 2.827, 8.111], [10.419, 5.594, 7.362], [8.931, 3.667, 5.831], [3.517, 6.931, 5.863], [7.907, 7.934, 14.457], [4.762, 1.032, 9.994], [4.351, 2.528, 9.569], [7.318, 4.231, 11.651], [6.091, 9.497, 10.912], [2.628, 7.058, 8.447], [5.298, 7.05, 7.687], [6.586, 6.3, 8.279], [3.563, 9.87, 12.945], [7.691, 7.498, 8.344], [8.559, 5.57, 9.97], [1.378, 5.684, 6.683], [2.513, 0.524, 12.563], [6.892, 9.714, 12.361], [9.117, 2.777, 9.875], [10.194, 0.311, 10.37], [4.754, 1.205, 6.17], [3.985, 2.627, 6.507], [7.529, 0.837, 9.873], [1.13, 0.188, 13.338], [5.816, 10.239, 8.141], [1.142, 0.468, 5.952], [7.058, 8.233, 13.03], [9.658, 3.0, 8.392], [6.321, 0.216, 13.452], [2.437, 2.69, 5.958], [2.185, 4.566, 12.467], [10.167, 6.987, 8.138], [5.978, 4.542, 10.793], [5.739, 3.328, 9.764], [8.433, 10.204, 11.993], [7.506, 3.908, 5.044], [2.174, 0.592, 10.894], [6.072, 0.12, 9.704], [3.308, 9.922, 7.262], [1.371, 5.986, 10.449], [5.055, 7.336, 6.1], [1.173, 10.235, 9.971], [8.946, 6.964, 9.355], [5.978, 5.865, 9.824], [8.804, 2.222, 12.028], [9.989, 7.841, 10.251], [0.908, 5.492, 11.972], [1.452, 8.335, 6.358], [1.031, 9.946, 8.359], [1.194, 7.344, 9.59], [3.143, 3.107, 10.457], [5.306, 8.948, 5.876], [0.827, 6.768, 12.897], [10.102, 4.506, 11.907], [5.923, 6.235, 5.234], [10.247, 4.506, 8.544], [1.723, 9.815, 6.937], [6.281, 4.722, 5.806], [6.855, 5.044, 7.295], [4.933, 3.802, 5.878], [8.547, 2.899, 7.214], [9.44, 5.187, 6.141], [0.447, 2.175, 7.807], [0.943, 2.064, 6.237], [4.836, 10.209, 6.835], [3.31, 3.505, 12.004], [8.827, 3.782, 11.227], [4.031, 5.048, 20.352], [7.546, 8.261, 17.635], [0.594, 6.435, 23.892], [0.589, 8.876, 23.954], [9.343, 2.488, 23.531], [2.34, 6.484, 21.933], [4.089, 6.433, 23.89], [2.341, 1.236, 21.949], [2.34, 7.73, 23.522], [2.268, 4.274, 19.398], [7.337, 2.696, 20.062], [9.34, 9.209, 22.14], [2.374, 9.249, 18.915], [5.843, 2.488, 23.531], [4.25, 0.122, 20.07], [6.129, 1.032, 19.699], [7.312, 3.847, 16.197], [2.119, 7.483, 19.96], [5.837, 6.488, 21.933], [2.4, 6.21, 18.597], [0.593, 5.071, 22.415], [2.341, 3.954, 22.134], [7.592, 8.876, 23.955], [0.591, 3.633, 23.95], [7.819, 0.103, 20.388], [9.34, 7.732, 23.524], [1.757, 3.867, 17.503], [9.326, 8.69, 14.457], [7.462, 5.397, 20.201], [1.594, 1.046, 17.646], [3.39, 2.532, 19.255], [9.255, 6.231, 19.593], [4.091, 10.323, 22.431], [0.861, 2.642, 19.826], [9.344, 6.484, 21.936], [0.241, 2.573, 17.558], [7.592, 10.324, 22.434], [5.842, 3.959, 22.136], [7.592, 1.191, 23.908], [2.341, 2.486, 23.532], [0.591, 10.323, 22.432], [9.345, 3.954, 22.132], [7.594, 5.07, 22.413], [0.594, 1.189, 23.908], [4.089, 8.875, 23.952], [9.294, 2.324, 20.152], [4.092, 1.189, 23.907], [6.309, 9.894, 18.433], [0.103, 7.858, 19.715], [6.022, 2.03, 17.974], [0.586, 5.286, 20.314], [5.842, 9.213, 22.144], [7.594, 3.633, 23.946], [5.842, 1.24, 21.949], [5.84, 7.731, 23.522], [9.262, 3.892, 18.611], [9.435, 9.589, 19.518], [9.416, 1.196, 18.581], [4.091, 5.07, 22.415], [2.34, 9.209, 22.141], [5.569, 4.916, 18.141], [9.342, 1.235, 21.95], [5.628, 7.441, 17.928], [7.589, 6.436, 23.886], [0.531, 0.004, 20.396], [2.246, 0.91, 19.613], [8.063, 7.998, 19.651], [9.282, 9.289, 17.573], [4.09, 3.632, 23.948], [7.108, 3.719, 18.141], [4.436, 9.103, 18.439], [5.524, 6.224, 19.701], [5.808, 6.026, 15.855], [3.185, 2.109, 12.858], [8.553, 6.42, 17.665], [4.207, 7.774, 20.058], [9.166, 5.02, 15.844], [6.991, 8.586, 15.688], [8.34, 1.436, 14.615], [3.805, 7.293, 12.291], [7.848, 6.357, 14.71], [10.41, 8.831, 12.52], [10.059, 2.854, 15.793], [4.92, 9.321, 14.76], [1.192, 9.324, 16.24], [3.881, 9.889, 16.692], [4.462, 7.162, 14.574], [3.824, 2.236, 16.694]]}, "structure_after_r2SCAN": {"cell_angstrom": [10.5, 10.5, 29.0], "elements": "O Si O Si O O Si Si O Si O Si O O O O Si O O O O Si Si O O O Si O O O O O Si O O O O Si O O O O Si O O Si Si Si O O O Si O O Si O O O O O O Si Si O O O O O Si Si Si Si O Hf O O Hf O O O Hf Hf O O O Hf O Hf O Hf O O Hf O O O O Hf O O O O O Hf Hf O O Hf Hf O O Hf Hf O Hf O O Hf O O O O O O O O Hf O Hf O Hf O O O O O O Hf O O O Hf Hf Hf Ca O O O Ca O Ba Ba O Ca O Ca Ba O O Ba", "tags": "0011100001111100010101111001100101010111011010111111001101100000000000111122222221121211112122221211111121212222222221211112222111221212111121111111111111111111", "positions_angstrom": [[10.264, 2.8, 5.322], [2.263, 7.018, 6.866], [4.746, 4.475, 11.94], [8.78, 1.077, 10.89], [1.677, 8.765, 10.407], [3.798, 2.827, 8.111], [10.419, 5.594, 7.362], [8.931, 3.667, 5.831], [3.517, 6.931, 5.863], [7.86, 7.872, 14.141], [4.746, 1.096, 9.976], [4.341, 2.595, 9.578], [7.319, 4.293, 11.654], [6.093, 9.536, 10.787], [2.628, 7.058, 8.447], [5.298, 7.05, 7.687], [6.586, 6.3, 8.279], [3.604, 9.955, 12.677], [7.691, 7.498, 8.344], [8.562, 5.567, 9.944], [1.378, 5.684, 6.683], [2.52, 0.592, 12.438], [6.916, 9.756, 12.214], [9.128, 2.798, 9.881], [10.168, 0.394, 10.296], [4.754, 1.205, 6.17], [3.985, 2.627, 6.507], [7.498, 0.959, 9.831], [1.176, 0.21, 13.251], [5.816, 10.239, 8.141], [1.142, 0.468, 5.952], [7.122, 8.226, 12.695], [9.658, 3.0, 8.392], [6.278, 0.198, 13.311], [2.437, 2.69, 5.958], [2.186, 4.633, 12.496], [10.167, 6.987, 8.138], [5.979, 4.582, 10.806], [5.735, 3.387, 9.759], [8.435, 10.29, 11.889], [7.506, 3.908, 5.044], [2.146, 0.721, 10.789], [6.066, 0.209, 9.665], [3.308, 9.922, 7.262], [1.411, 6.051, 10.477], [5.055, 7.336, 6.1], [1.141, 10.302, 9.946], [8.946, 6.972, 9.344], [5.974, 5.906, 9.83], [8.772, 2.304, 12.022], [9.986, 7.855, 10.232], [0.914, 5.56, 11.999], [1.452, 8.335, 6.358], [1.031, 9.946, 8.359], [1.184, 7.389, 9.606], [3.135, 3.22, 10.436], [5.306, 8.948, 5.876], [0.748, 6.834, 12.899], [10.13, 4.554, 11.868], [5.923, 6.235, 5.234], [10.247, 4.506, 8.544], [1.723, 9.815, 6.937], [6.281, 4.722, 5.806], [6.855, 5.044, 7.295], [4.933, 3.802, 5.878], [8.547, 2.899, 7.214], [9.44, 5.187, 6.141], [0.447, 2.175, 7.807], [0.943, 2.064, 6.237], [4.836, 10.209, 6.835], [3.299, 3.59, 11.991], [8.833, 3.856, 11.224], [3.794, 5.298, 19.905], [7.296, 8.499, 17.267], [0.355, 6.703, 23.443], [0.35, 9.145, 23.504], [9.104, 2.757, 23.082], [2.101, 6.752, 21.484], [3.85, 6.702, 23.441], [2.102, 1.505, 21.5], [2.101, 7.998, 23.073], [2.058, 4.526, 18.933], [7.131, 2.939, 19.639], [9.101, 9.477, 21.691], [2.128, 9.51, 18.521], [5.604, 2.757, 23.082], [4.022, 0.389, 19.64], [5.9, 1.298, 19.244], [7.186, 4.06, 15.86], [1.87, 7.71, 19.527], [5.598, 6.756, 21.483], [2.19, 6.482, 18.13], [0.354, 5.34, 21.966], [2.102, 4.223, 21.685], [7.352, 9.145, 23.506], [0.352, 3.902, 23.5], [7.581, 0.359, 19.941], [9.102, 8.001, 23.074], [1.535, 4.127, 17.049], [9.278, 8.601, 14.296], [7.216, 5.632, 19.738], [1.379, 1.292, 17.219], [3.172, 2.781, 18.792], [9.038, 6.479, 19.164], [3.852, 10.592, 21.982], [0.653, 2.915, 19.38], [9.104, 6.753, 21.487], [0.045, 2.803, 17.132], [7.353, 10.593, 21.984], [5.603, 4.228, 21.687], [7.353, 1.46, 23.459], [2.102, 2.755, 23.082], [0.352, 10.592, 21.983], [9.106, 4.223, 21.683], [7.355, 5.339, 21.964], [0.355, 1.458, 23.459], [3.85, 9.143, 23.502], [9.096, 2.583, 19.715], [3.853, 1.457, 23.458], [6.072, 10.165, 17.982], [-0.136, 8.12, 19.233], [5.809, 2.311, 17.526], [0.39, 5.578, 19.865], [5.603, 9.481, 21.695], [7.356, 3.902, 23.497], [5.602, 1.509, 21.5], [5.601, 7.999, 23.073], [9.07, 4.183, 18.204], [9.191, 9.84, 19.103], [9.166, 1.496, 18.114], [3.852, 5.339, 21.965], [2.101, 9.478, 21.691], [5.35, 5.184, 17.699], [9.103, 1.504, 21.501], [5.374, 7.709, 17.546], [7.35, 6.705, 23.437], [0.266, 0.312, 19.946], [2.024, 1.163, 19.184], [7.828, 8.239, 19.256], [8.981, 9.589, 17.165], [3.851, 3.9, 23.498], [6.897, 4.003, 17.795], [4.19, 9.358, 18.063], [5.274, 6.488, 19.269], [5.725, 6.152, 15.458], [3.17, 2.172, 12.816], [8.344, 6.678, 17.247], [3.945, 8.021, 19.665], [9.124, 5.223, 15.535], [6.831, 8.468, 15.296], [7.866, 1.772, 14.652], [3.978, 7.454, 11.852], [7.766, 6.292, 14.262], [10.383, 8.883, 12.426], [9.886, 3.047, 15.364], [4.774, 9.369, 14.519], [0.966, 9.514, 15.882], [3.659, 10.128, 16.313], [4.399, 7.241, 14.145], [3.557, 2.464, 16.205]]}, "run_times": ["melt and quench of 2 cells with the learned potential PET-MAD, 64 runs (160 atoms): 1,966 to 6,242 s each on 4 vCPUs (AMD EPYC, Intel Xeon).", "r²SCAN relaxation, 128 runs (160 atoms): 118 to 1,112 s each on 16 vCPUs (AMD EPYC, Intel Xeon).", "HSE06 single point, 4 runs (160 atoms): 519 to 1,405 s each on 16 vCPUs (AMD EPYC, Intel Xeon)."]}